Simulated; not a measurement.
{"formula": "K3LiPb2O6", "space_group": "C2/m", "property": "effective masses", "method": {"name": "r²SCAN without spin–orbit coupling or phonons, as the bare bands' conductivity masses, averaged over each edge's carriers at 300 K", "program": "The DFT code and BoltzTraP2 26.3.1", "known_error": "We have no test on bands as narrow as its holes', whose masses depend strongly on the functional, and whose real carriers often hop as small polarons, while in our tests the electrons' masses of 12 semiconductors were 8% off HSE06's."}, "notes": ["A carrier's mass is the harmonic mean over directions.", "The distance to the next band is the least at one k-point, among the states within 0.1 eV of the edge.", "Coordinates of k are in the reciprocal axes of the conventional cell.", "The remaining notes are on the crystal's structure and ground state.", "The gap in r²SCAN is typically 20 to 30% too narrow, by our tests."], "caution": "Some of these results are doubtful; see the notes after them.", "values": {"electron_mass_mₑ": 0.43, "electron_masses_by_direction_mₑ": {"at 4° from a": 0.38, "along b": 0.4, "at 4° from the normal to the ab plane": 0.53}, "electron_density_of_states_mass_mₑ": 0.42, "effective_density_of_conduction_states_at_300_K_per_cm3": 6.8e+18, "conduction_bottom_at": "Γ", "distance_to_the_next_conduction_band_eV": 2.34, "hole_mass_mₑ": 4.0, "hole_masses_by_direction_mₑ": {"at 5° from a": 2.8, "along b": 4.0, "at 5° from the normal to the ab plane": 7.2}, "hole_density_of_states_mass_mₑ": 15, "effective_density_of_valence_states_at_300_K_per_cm3": 1.4e+21, "valence_top_at": "zone-boundary point k = (0.5, 0.5, 0)", "distance_to_the_next_valence_band_eV": 0.0}, "structure": {"cell": {"a": 5.774, "b": 10.045, "c": 6.4, "beta": 107.22}, "sites": [["K", "2a", 0, 0, 0], ["K", "4g", 0, 0.3431, 0], ["Li", "2d", 0, 0.5, 0.5], ["Pb", "4h", 0, 0.167, 0.5], ["O", "4i", 0.2161, 0, 0.6872], ["O", "8j", 0.2399, 0.3242, 0.6938]], "relaxed_in": "r²SCAN", "starting_structure": "a calculated one from the Alexandria database"}, "ground_state": {"method": "r²SCAN", "program": "dft", "energy_above_hull_meV_per_atom": 0, "magnetic_order": "none"}, "notes_on_the_results": {"notes": ["HSE06 puts the valence top near k = (0.25, 0.75, 0), so the holes' masses may differ from these."]}, "run_times": {"this_property": ["r²SCAN single point with band energies (12 atoms, 60 k-points, bands at 88 k-points): 18 s on 4 vCPUs (AMD EPYC).", "r²SCAN single point with band energies, 4 runs (12 atoms, 60 k-points): from 11 s (bands at 298 k-points) to 16 s (bands at 320 k-points) on 16 vCPUs (AMD EPYC), summing to 49 s.", "BoltzTraP2, band interpolation and Boltzmann transport (12 atoms, 10 bands, 607 irreducible k-points): 10 s on 4 vCPUs (Intel Xeon).", "Together these used 15 vCPU-minutes."]}}